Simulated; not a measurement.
{"formula": "Cu2BS3", "space_group": "Cc", "property": "surface energy and work function", "of": {"face": "(0 0 1)", "terminations": ["Cu2B, with 2 S at 0.57 Å beneath it as cut", "S, with 2 S at 0.27 Å beneath it as cut"]}, "method": {"name": "r²SCAN on a slab", "program": "dft", "known_error": "In our r²SCAN tests, work functions were 0.2 eV too low on average and up to 0.7 (37 faces of 16 crystals), and five elements' mean surface energies within 21% of measurement; compounds' are untested."}, "notes": ["The surface stress is rough: in our test on one face of a metal, it went from 0.8 to 1.9 N/m with the mesh and the thickness.", "The cut breaks 6.2 Cu–S (2.23 Å) and 3.1 B–S (2.01 Å) bonds per nm², for the two new faces together.", "The slab's two sides differ, so its energy and stress are their means, and any pair of numbers is in the order of the terminations.", "The slab is bare and stoichiometric. A learned potential (PET-OMat) chose its cut and starting positions, from which r²SCAN relaxed it, with its middle held. A reconstruction may have been missed, and no other thickness was tried."], "values": {"mean_surface_energy_J_per_m2": 0.48, "work_function_eV": [5.03, 6.42], "mean_tensile_surface_stress_averaged_over_directions_N_per_m": 0.7, "outer_atoms_move_out_from_slab_middle_A": [{"Cu": {"least": -0.75, "greatest": -0.61}, "B": -0.45}, {"S": -0.13}]}, "structure": {"cell": {"a": 6.035, "b": 10.742, "c": 5.873, "beta": 107.24}, "sites": [["Cu", "4a", 0, 0.0911, 0], ["Cu", "4a", -0.0001, 0.2518, 0.5003], ["B", "4a", 0.0122, 0.4249, 0.0125], ["S", "4a", 0.3428, 0.4193, 0.1058], ["S", "4a", 0.3894, 0.2235, 0.6057], ["S", "4a", 0.3974, 0.0683, 0.1546]], "relaxed_in": "r²SCAN", "starting_structure": "a guess, made by putting other elements into another crystal's structure, and relaxing or resizing it with learned potentials", "slab": {"atoms": 24, "thickness_A": 11.2, "surface_cell": {"a": 6.04, "b": 6.16, "gamma": 60.7}}}, "ground_state": {"method": "r²SCAN", "program": "dft", "energy_above_hull_meV_per_atom": 2, "magnetic_order": "none"}, "notes_on_the_results": {"notes": ["The remaining notes are on the crystal's structure and ground state.", "An estimate puts this formula's other structure higher. It rests on a stored DFT result in the DFT code's r²SCAN+rVV10, shifted by a fit to the scale of the DFT code's r²SCAN. Only the shift depends on a structure that a learned potential relaxed."]}, "run_times": {"this_property": ["The learned potential PET-OMat, first guess at the structure, which DFT may not use (12 atoms): 18 s on 4 vCPUs (AMD EPYC).", "The learned potential PET-OMat, screening and relaxations of candidate slabs, 3 runs (at most 112 atoms): from 69 s (1 face) to 5.8 min (14 faces) on 16 vCPUs (AMD EPYC), summing to 9.8 min.", "r²SCAN relaxation in a fixed cell, 4 runs (cell with vacuum): from 43 s (24 atoms, 42 k-points, 5 steps) to 8.6 min (72 atoms, 24 k-points, 6 steps) on 16 vCPUs (Intel Xeon), summing to 12 min.", "r²SCAN single point, 8 runs: from 33 s (12 atoms, 972 k-points) to 5.1 min (72 atoms, 45 k-points, cell with vacuum) on 16 vCPUs (Intel Xeon), summing to 15 min.", "Together these used 9.9 vCPU-hours.", "These runs were for 4 cuts of its faces together."]}}